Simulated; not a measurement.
{"material": "amorphous As₃₈Ge₂₉Se₃₃", "family": "selector and phase-change alloys", "design": {"base": "Ge", "second": "As", "second_percent": 38, "third": "Se", "third_percent": 33, "fourth": null, "fourth_percent": 0}, "nominal_atomic_percent": {"As": 38.0, "Ge": 29.0, "Se": 33.0}, "method": "One cell of this glass, which learned potentials quenched from the melt and DFT then relaxed. One cell's values scatter about the glass's. The melts were cooled under a load, which was chosen to bring six trial glasses near their measured densities. So fast a quench leaves more disorder than a real glass has, and the composition may really crystallise or unmix. VASP then calculated the cells in r²SCAN+rVV10 at one k-point, without spin. A cell counts as relaxed if no force is over 0.15 eV/Å. A learned potential proposes how the ions follow a strain or a field, and directions in which it slides are pinned. That can leave one cell's modulus a fifth too high. The moduli are Voigt's averages, an upper bound. Neighbours are counted within 0.4 Å of the sum of their covalent radii but not across four-membered rings, and their means are over the atoms. The mean bond length averages each kind of bond's median. The formation energy is from the elements' crystals and molecules, whose runs had their own cutoff and k-meshes, with no correction. The electrons' responses are plain r²SCAN's. The spectrum is of independent electrons on a finer mesh, with the empty bands raised by HSE06's shift. Tauc's line is fitted where α is 100,000 to 400,000 per cm. The index is at 1550 nm, from that spectrum alone. The index leaves out the defects' absorption, below the Tauc gap or under 0.25 eV in r²SCAN. A nearly gapless cell's index can be a fifth from the others'.", "check_against_measurements": {"summary": "Against measurements on chalcogenide films and glasses, this method's mean error, and its root-mean-square error in a change, were: density 3% low and 4% (32 cases, and 1 with no value); Young's modulus 14% low and 20% (32 cases); index 7% high and 11% (18 cases); dielectric constant κ 4% high and 24% (8 cases, and 2 with no value); Tauc gap 22% low and 29% (27 cases). Over amorphous materials of all sorts, they were 1% high and 2% for 50 bond lengths, and 1% high and 13% for 53 coordination numbers. Between like materials the Tauc gap did no better than predicting no change. There were too few cases to judge dielectric constant κ. No formation energy or thermal conductivity was compared.", "properties": {"density": {"bar": "met", "least_change_taken_as_resolved": "10%"}, "Young's modulus": {"bar": "missed, with an error in a change of 20%, against a bar of 13% and 44% for predicting no change", "least_change_taken_as_resolved": "22%"}, "refractive index": {"bar": "missed, with an error in a change of 11%, against a bar of 3.5% and 22% for predicting no change", "least_change_taken_as_resolved": "13%"}, "mean bond length": {"bar": "missed, with an error in a change of 2.7% among films, against a bar of 2% and 22% for predicting no change", "least_change_taken_as_resolved": "4%"}, "mean coordination number": {"bar": "missed, with an error in a change of 13% (15% among films), against a bar of 10% and 69% for predicting no change", "least_change_taken_as_resolved": "17%"}}, "failed": {"Tauc gap, between like materials": "an error in a change of 29%, against a bar of 9% and 24% for predicting no change"}}, "atoms_in_the_cell": {"As": 38, "Ge": 29, "Se": 33}, "density_g_per_cm3": 4.705, "youngs_modulus_gpa": 29.483, "mean_coordination": 2.98, "mean_bond_length_angstrom": 2.458, "formation_energy_ev_per_atom": -0.039, "static_dielectric_constant": 13.864, "refractive_index": 3.471, "tauc_gap_ev": 0.995, "bulk_modulus_gpa": 20.473, "shear_modulus_gpa": 11.7, "electronic_dielectric_constant": 10.692, "hse06_gap_between_levels_at_gamma_ev": 1.158, "failures": [], "structure_from_the_learned_potential": {"cubic_cell_side_angstrom": 13.879, "positions_angstrom": {"As": [[11.924, 6.222, 3.681], [7.59, 5.428, 5.417], [3.603, 13.611, 5.653], [5.95, 0.465, 5.679], [10.594, 11.403, 1.684], [5.423, 2.837, 6.13], [6.84, 0.184, 7.945], [5.359, 12.128, 3.268], [2.7, 1.059, 3.673], [2.613, 0.232, 7.844], [7.862, 5.577, 7.905], [7.197, 7.345, 2.259], [11.284, 9.179, 2.589], [8.596, 8.57, 11.036], [12.232, 10.012, 4.785], [2.15, 7.051, 8.988], [4.089, 9.786, 6.753], [12.123, 2.194, 10.892], [0.134, 0.156, 7.385], [4.704, 10.911, 1.249], [7.43, 7.87, 5.322], [7.441, 11.704, 7.61], [9.681, 8.486, 13.285], [2.243, 10.654, 1.42], [10.429, 9.847, 9.856], [9.215, 0.161, 5.053], [4.437, 7.637, 9.734], [13.561, 13.875, 0.528], [8.775, 1.467, 7.096], [1.898, 12.787, 0.167], [11.676, 3.378, 5.909], [4.091, 1.006, 1.483], [13.32, 4.311, 4.291], [10.633, 10.781, 13.178], [7.635, 8.045, 7.804], [5.111, 13.029, 0.033], [9.923, 9.84, 5.476], [7.435, 8.985, 0.331]], "Ge": [[12.617, 7.679, 5.502], [1.467, 6.783, 13.868], [3.664, 11.266, 4.834], [0.822, 11.458, 12.318], [3.959, 5.351, 2.816], [8.639, 11.485, 9.723], [2.746, 3.028, 13.487], [8.241, 4.35, 11.841], [4.039, 6.499, 11.894], [10.011, 8.709, 7.692], [11.454, 1.18, 4.816], [13.845, 0.822, 12.062], [13.52, 2.599, 7.441], [5.996, 5.15, 12.771], [10.748, 0.731, 8.586], [9.549, 12.045, 6.399], [1.017, 8.945, 10.064], [8.175, 10.958, 1.646], [5.43, 1.886, 10.461], [5.384, 5.685, 8.458], [7.951, 0.945, 11.832], [3.334, 2.549, 7.425], [4.996, 7.88, 5.475], [11.271, 3.787, 12.579], [9.751, 4.96, 4.118], [4.353, 2.981, 3.928], [12.931, 9.881, 13.126], [1.927, 8.64, 7.106], [12.637, 3.207, 2.191]], "Se": [[0.305, 10.107, 8.073], [13.487, 3.653, 9.612], [7.152, 10.519, 11.306], [5.342, 2.839, 12.783], [4.127, 5.874, 6.437], [7.466, 13.066, 0.677], [3.752, 7.876, 13.745], [13.517, 12.755, 10.725], [1.075, 7.416, 5.269], [4.059, 3.787, 9.425], [13.14, 8.126, 11.498], [9.729, 13.517, 10.641], [7.255, 10.82, 3.87], [7.77, 2.824, 10.0], [1.831, 5.135, 1.905], [13.388, 9.008, 1.431], [10.254, 5.481, 11.208], [9.207, 6.168, 2.0], [6.036, 5.3, 1.358], [0.678, 2.004, 1.365], [1.543, 3.822, 6.579], [11.366, 12.354, 7.83], [3.966, 7.749, 3.35], [2.558, 10.346, 11.201], [2.07, 5.149, 11.943], [13.578, 0.055, 4.982], [11.653, 6.991, 7.602], [1.598, 11.199, 3.686], [10.96, 1.583, 2.482], [2.226, 1.406, 11.644], [12.189, 4.938, 0.574], [9.193, 2.69, 13.413], [6.006, 2.05, 2.459]]}}, "structure_relaxed_by_dft": {"cubic_cell_side_angstrom": 13.869, "positions_angstrom": {"As": [[11.706, 6.213, 3.763], [7.466, 5.43, 5.461], [3.567, 13.639, 5.543], [5.914, 0.473, 5.561], [10.632, 11.395, 1.77], [5.444, 2.819, 6.118], [6.812, 0.148, 7.852], [5.34, 12.101, 3.241], [2.62, 1.172, 3.613], [2.63, 0.159, 7.776], [7.782, 5.5, 7.956], [7.197, 7.326, 2.35], [11.314, 9.159, 2.705], [8.682, 8.549, 11.108], [12.284, 9.959, 4.904], [2.117, 7.033, 8.981], [4.008, 9.861, 6.841], [12.236, 2.161, 10.888], [0.158, 13.86, 7.265], [4.757, 10.835, 1.235], [7.385, 7.895, 5.427], [7.451, 11.657, 7.614], [9.758, 8.418, 13.359], [2.284, 10.598, 1.415], [10.451, 9.875, 9.861], [9.183, 0.05, 4.939], [4.382, 7.591, 9.806], [13.622, 0.015, 0.597], [8.736, 1.414, 6.959], [1.969, 12.799, 0.192], [11.625, 3.228, 5.875], [4.107, 0.996, 1.493], [13.188, 4.334, 4.273], [10.646, 10.766, 13.254], [7.61, 7.981, 7.903], [5.165, 12.98, 0.044], [9.943, 9.758, 5.505], [7.486, 8.915, 0.384]], "Ge": [[12.583, 7.601, 5.562], [1.241, 6.688, 13.86], [3.653, 11.247, 4.829], [0.881, 11.477, 12.315], [3.854, 5.444, 2.909], [8.641, 11.508, 9.749], [2.959, 3.132, 13.502], [8.295, 4.642, 11.258], [4.071, 6.46, 12.027], [10.003, 8.649, 7.745], [11.428, 1.075, 4.694], [0.075, 0.859, 12.129], [13.53, 2.455, 7.321], [6.239, 5.44, 12.857], [10.665, 0.819, 8.57], [9.557, 11.997, 6.38], [1.016, 8.938, 10.076], [8.203, 10.917, 1.702], [5.395, 1.932, 10.491], [5.298, 5.649, 8.509], [7.91, 1.035, 11.761], [3.332, 2.51, 7.402], [4.966, 7.942, 5.577], [11.311, 3.873, 12.416], [9.596, 4.816, 4.137], [4.314, 3.068, 3.931], [12.984, 9.913, 13.202], [1.871, 8.633, 7.11], [12.588, 3.225, 2.141]], "Se": [[0.238, 10.087, 8.089], [13.719, 3.442, 9.528], [7.231, 10.515, 11.382], [5.488, 3.081, 12.718], [4.027, 5.928, 6.495], [7.503, 13.027, 0.713], [3.4, 7.972, 13.723], [13.577, 12.81, 10.735], [1.057, 7.357, 5.262], [3.93, 3.761, 9.429], [13.144, 8.167, 11.543], [9.725, 13.524, 10.659], [7.247, 10.813, 3.914], [7.704, 2.626, 9.773], [1.692, 5.219, 2.061], [13.441, 9.023, 1.52], [10.588, 5.563, 10.935], [9.153, 6.103, 1.964], [5.87, 5.369, 1.527], [0.715, 2.117, 1.336], [1.538, 3.664, 6.378], [11.391, 12.452, 7.798], [3.929, 7.838, 3.447], [2.586, 10.381, 11.13], [2.071, 5.075, 11.971], [13.514, 13.72, 4.864], [11.682, 6.965, 7.701], [1.605, 11.133, 3.669], [10.936, 1.554, 2.367], [2.383, 1.367, 11.778], [12.168, 4.953, 0.505], [9.117, 2.96, 13.082], [5.995, 2.094, 2.456]]}}, "run_times": ["melt and quench on a learned NEP in LAMMPS, and an anneal on PET-MAD-S 1.6, 6 runs (100 atoms): 1,548 to 1,583 s each on 4 vCPUs (AMD EPYC).", "r²SCAN+rVV10 relaxation in VASP, 6 runs (100 atoms): 282 to 764 s each on 16 vCPUs (AMD EPYC, Intel Xeon).", "r²SCAN response to a field in VASP, 3 runs (100 atoms): 1,704 to 2,268 s each on 16 vCPUs (AMD EPYC).", "r²SCAN+rVV10 force constants in VASP, 3 runs (100 atoms): 320 to 693 s each on 16 vCPUs (AMD EPYC, Intel Xeon).", "r²SCAN+rVV10 elastic constants in VASP, 6 runs (100 atoms): 573 to 959 s each on 16 vCPUs (AMD EPYC, Intel Xeon).", "HSE06 levels in VASP, 4 runs (100 atoms): 119 to 212 s each on 16 vCPUs (AMD EPYC, Intel Xeon).", "r²SCAN optical spectrum in VASP, 4 runs (100 atoms): 332 to 698 s each on 16 vCPUs (AMD EPYC, Intel Xeon).", "r²SCAN response to a field in VASP, with no result: 80 s on 16 vCPUs (AMD EPYC)."]}